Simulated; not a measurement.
{"formula": "CaAgBiTe3", "space_group": "P2_1/m", "property": "electric field gradients and quadrupole couplings", "method": {"name": "r²SCAN+rVV10", "program": "dft", "known_error": "In our tests on 74 crystals, 83 quadrupole couplings of various elements lay typically 10% from the measured ones, and within 25% four times in five, though small ones can be far off."}, "notes": ["The gradients are for atoms at rest. Vzz is the tensor's principal value of largest size. A coupling is the size of eQVzz/h, for the isotope's tabulated quadrupole moment Q (Stone, IAEA, INDC(NDS)-0833, 2021, and for Bi arXiv:2503.19488). A site's number counts its element's sites in the structure's order. The gradients are calculated with harder PAW data than usual, which can change the gradients at elements other than Bi by about a tenth.", "Spin–orbit coupling is left out, which can move the gradients at and beside Bi and Te. In our tests it moved some heavy elements' by next to nothing, and Bi's in Bi₂Se₃ by over half.", "The remaining notes are on the crystal's structure and ground state.", "The ground state's two gaps alone don't show whether spin–orbit coupling has inverted the bands.", "r²SCAN+rVV10 puts Cu's and Ag's filled d levels too high, so such a compound's gap is typically 0.6 to 1.1 eV too narrow, and can close.", "With spin–orbit coupling a gap in r²SCAN+rVV10 is usually too narrow, unless the bands are inverted, so it needn't be nearer the real one than the gap without."], "caution": "Some of these results are doubtful; see the notes after them.", "structure": {"cell": {"a": 8.813, "b": 4.363, "c": 9.788, "beta": 101.76}, "sites": [["Ag", "2e", 0.076, 0.25, 0.0784], ["Ca", "2e", 0.1798, 0.25, 0.7581], ["Bi", "2e", 0.6705, 0.25, 0.6613], ["Te", "2e", 0.0892, 0.25, 0.3765], ["Te", "2e", 0.5862, 0.25, 0.3394], ["Te", "2e", 0.7392, 0.25, 0.9926]], "relaxed_in": "r²SCAN+rVV10", "starting_structure": "a calculated one from the Alexandria database"}, "values": {"sites": {"Ag": {"Vzz_1e21_V_per_m2": 2.56, "asymmetry": 0.11}, "Ca": {"Vzz_1e21_V_per_m2": 0.95, "asymmetry": 0.88, "isotope": "43Ca", "quadrupole_coupling_size_MHz": 0.938, "highest_NQR_line_MHz": 0.184}, "Bi": {"Vzz_1e21_V_per_m2": -11.6, "asymmetry": 0.56, "Vzz_axis": "towards a neighbouring Te", "isotope": "209Bi", "quadrupole_coupling_size_MHz": 118, "highest_NQR_line_MHz": 19.2}, "Te1": {"Vzz_1e21_V_per_m2": -15.3, "asymmetry": 0.4}, "Te2": {"Vzz_1e21_V_per_m2": -2.34, "asymmetry": 0.62}, "Te3": {"Vzz_1e21_V_per_m2": -12.1, "asymmetry": 0.88}}}, "ground_state": {"method": "r²SCAN+rVV10", "program": "dft", "energy_above_hull_meV_per_atom": 64, "magnetic_order": "none"}, "notes_on_the_results": {"notes": ["By Löwdin's projections, Bi's p orbital along the axis of Vzz holds 0.87 electrons, and the two across it 0.83 each on average. These counts move charge from anions to cations, so they compare only between sites with like neighbours, and to about 0.03 electron. In our tests an imbalance of under 0.2 electron followed the gradient poorly.", "Where the asymmetry is near 1, Vzz's sign and axis say little."]}, "run_times": {"this_property": ["r²SCAN+rVV10 single point with electric field gradients (12 atoms, 100 k-points, 800 eV cutoff): 28 s on 16 vCPUs (AMD EPYC).", "r²SCAN+rVV10 single point (12 atoms, 100 k-points): 15 s on 16 vCPUs (AMD EPYC).", "Together these used 11 vCPU-minutes."]}}